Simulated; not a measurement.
{"formula": "Ca2Pd7", "space_group": "R-3m", "property": "magnetic ground state among collinear orders", "method": {"name": "r²SCAN", "program": "dft", "known_error": "On metals with no moment on V to Ni or in an f shell in our tests, it told rightly whether a magnet has a net moment or is an antiferromagnet in 4 of 7, gave moments to 7 of 18 that have no magnetic order, and made weak magnets' moments several times too large. Its competing phases and elements may have used any of our builds. Put on one zero, their energies agreed within 0.13 meV per atom in nine of ten, but about one magnetic run in fifty ended in another state."}, "notes": ["The moments are spins alone, and a site's is that within a sphere whose radius is about 0.4 of its atom's shortest bond.", "A label such as Pd2 counts that element's sites, in the structure's order."], "caution": "Some of these results are doubtful; see the notes after them.", "structure": {"cell": {"a": 5.335, "c": 39.796}, "sites": [["Ca", "6c", 0, 0, 0.3522], ["Ca", "6c", 0, 0, 0.4499], ["Pd", "3a", 0, 0, 0], ["Pd", "6c", 0, 0, 0.111], ["Pd", "6c", 0, 0, 0.2227], ["Pd", "9d", 0.5, 0, 0.5], ["Pd", "18h", 0.1654, 0.8346, 0.7215]], "relaxed_in": "r²SCAN", "starting_structure": "a calculated one from the Alexandria database"}, "values": {"magnetic_order": "ferromagnetic", "kind_of_order_is_decided_in_this_method": false, "net_moment_μB_per_formula_unit": 0.44, "magnetisation_T": 0.032, "site_moments_μB": {"Pd2": 0.13, "Pd3": 0.06, "Pd4": 0.12, "Pd5": 0.04}, "spin_polarisation_at_fermi_level_percent": -5, "list_of_orders": [{"order": "parallel spins", "energy_meV_per_magnetic_atom": 0}, {"order": "no moments", "energy_meV_per_magnetic_atom": 2.2}]}, "ground_state": {"method": "r²SCAN", "program": "dft", "energy_above_hull_meV_per_atom": 0}, "notes_on_the_results": {"notes": ["By their coarse meshes of k-points, the list's energies can be several meV off.", "The polarisation is averaged over about 0.1 eV, and is negative since it favours the minority spin.", "The magnetic order is undecided, since the lowest states are too close to rank with confidence. One of them has no moments, and the values are for another. DFT often gives a metal weak moments that the real one lacks, so this one's may not be real.", "No state is clearly lower than this one, of those found from eight collinear starts. The list's distances and energies, per magnetic atom, are from rougher runs with fewer k-points, on the structure relaxed from parallel spins. With the full k-points, and relaxed only where that promised a gain, the best other state lies 2.3 meV per magnetic atom higher. One rougher run, whose opposed spins are slight within the atomic spheres, ended 0.1 meV per magnetic atom below parallel spins, and isn't counted among the other states. The atoms that count as magnetic here are 36% of the Pd."]}}